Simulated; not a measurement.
{"subject": "ZnO with Ce on 6.25% of the Zn sites (2.6×10²¹ cm⁻³)", "series": ["Dopants on 6.25% of the Zn sites of ZnO (2.6×10²¹ cm⁻³)", "Ce on Zn in ZnO"], "host": {"name": "ZnO", "space_group": "P6_3mc", "conventional_vectors_ang": {"a": [3.235, 0.0, 0.0], "b": [-1.618, 2.802, 0.0], "c": [0.0, 0.0, 5.212]}, "about": "Its lattice was relaxed beforehand in our DFT code, with r²SCAN.", "conduction_edge_at": "Γ", "valence_edge_at": "Γ"}, "cell": {"about": "One neutral dopant in a periodic cell with the undoped lattice, so the dopants form an ordered array, all of them substitutional, with no pairs, clusters or compensating defects. It doesn't show whether so much can be dissolved, or how much of it would be active in a real sample. In particular, one neutral dopant can't form a negative DX centre by taking another's electron.", "formula": "Zn15O16Ce", "nearest_dopants_apart_ang": 6.5, "vectors_ang": [[6.471, 0.0, 0.0], [3.235, 5.604, 0.0], [0.0, 0.0, 10.423]]}, "structure": {"method": "r²SCAN in VASP 6.6.1 (our patched build), on a k-mesh of 4×4×4, shifted off Γ, with our own optimiser. PBEsol first relaxed 6 starts with no symmetry in a cell of 72 atoms: the dopant on its site, with its neighbours moved out or in, with a bond broken in either of two ways, and shaken. r²SCAN then relaxed the lowest few there, each with the symmetry that it nearly had, and the best once more with no symmetry and a bond stretched. That search was repeated in a cell of 32 atoms, where free electrons cost more, and its best form, if new, was tried too. The lowest, and up to five others that might be lower at this concentration, were then relaxed in this cell. A form with less symmetry is taken only if it's lower by about 0.03 eV. In r²SCAN, a dopant whose valence differs from the replaced atom's began with a moment, and unless one is given lost it, or was lower without it. A hybrid's own relaxation, which wasn't run, might trap a carrier that this leaves free.", "known_error": "The search can miss a lower form for a dopant with two or more spare electrons. ", "site": "Zn site, beside 4 O", "point_group": "m", "keeps_the_site's_symmetry": false, "dopant's_move_ang": 0.02, "bonds_ang": ["O 2.190", "O 2.190", "O 2.196", "O 2.248"], "moment_bohr_magnetons": 1.05, "the_replaced_atom's_bonds_ang": ["O 1.971", "O 1.971", "O 1.971", "O 1.978"], "atoms_near_the_dopant_ang": ["Ce 0.000 0.000 0.000", "O -1.775 -1.017 -0.784", "O -0.007 2.045 -0.784", "O 1.780 -1.028 -0.773", "O -0.019 0.011 2.248", "O -0.005 0.003 -3.166", "Zn -1.619 2.794 -0.009", "Zn -3.230 0.005 -0.009"], "other_forms": [{"energy_over_it_eV": 0.03, "site": "Zn site, beside 4 O", "point_group": "3m", "keeps_the_site's_symmetry": true, "dopant's_move_ang": 0.06, "bonds_ang": ["O 2.195", "O 2.195", "O 2.195", "O 2.247"], "moment_bohr_magnetons": 1.05}], "notes": ["Another site or form lies close, and the other methods might prefer it."]}, "lattice_strain": {"no_result": "The electrons didn't settle enough for the stress."}, "bands": {"method": "Each method is a self-consistent run in VASP 6.6.1 (our patched build) on the structure above, with a Gaussian smearing of 0.08 eV and no spin–orbit coupling. Our own script unfolds its orbitals by projecting them on the host's Bloch states. A doped cell's band edge is where most of the weight of the host's edge state has gone, so the dopant's own states may lie in the gap beyond it. Where the dopant splits degenerate states, an edge or valley is the mean of those that fold onto one k-point of the cell. Changes are from the same cell with no dopant, and an edge's own shift is against the mean potential at the cores of the host's atoms beyond the dopant's neighbours. A share on an atom is that of the weight within all the atoms' spheres. Carriers count as free where over half of their orbital (or 35%, if that gives a whole number of them) lies on the host's few states nearest the edge, or nearly all on its nearest dozen, and the edge itself holds some. Two filled orbitals that share one such state evenly count as one. The plane waves reach 430 eV, with the PAW files Ce_GW, O_GW and Zn_GW. The undoped host's Fermi surface for that many carriers comes from fine k-meshes of its primitive cell, in the same method, at 0 K, and gives the rigid bands' values. The unfolded band's shift and slope at one pair of k-points then give the values with the dopant, and those with the same carriers in a uniform background in its place. Those points lie away from the array's Bragg planes, on HSE06's surface for the nearest of 0.5, 1, 2 or 3 carriers in the cell. An ordered array also slows an orbital just by mixing in the host's states that it folds nearby, as a random alloy wouldn't. So the slope is divided by that which the same mixture of up to 14 of the nearest would have in the rigid bands. The Fermi level and the edges keep the array's repulsion between those states, except among nearly level ones, whose mean is taken. The optical mass is ne²/ε₀ωp², with ωp unscreened, so a measured plasma edge lies lower by about √ε∞. It has no enhancement by phonons. None of these functionals has the carriers' dynamical screening, which narrows a real doped crystal's gap, and only the hybrid has part of their exchange. The absorption edge is the lowest vertical transition that the carriers don't block, whether or not it's allowed, with no excitons or band tails. The band that holds no carriers is taken to shift as its edge does. The array folds host states near the conduction edge onto each other, and the dopant's self-consistent potential mixes them. The scattering potential is the root-mean-square matrix element between those that first become nearly level, about 1.05 eV from the edge and 0.60 Å⁻¹ apart, times the cell's volume. Where a second band is nearly level at the same wavevector, the mean includes the element with it too, which may be zero by symmetry. In the Born approximation the rate of scattering between them goes as its square. It isn't a mobility, and says nothing of scattering between other states. It's left out where the dopant mixes them strongly with further levels. Levels are from the doped cell's valence edge, and their ranges are over the k-points that were run. The dopant's own are the states with over a quarter of their weight on it, within the energies that were looked at.", "known_error": "The masses missed our check against measured plasma energies: for 10 pairs of host and dopant, HSE06's median error was 32%, and the meta-GGAs' 19 to 34%. In HSE06, Mo in In₂O₃ got no mass, and counts as a miss. P in Ge was within 1%, Sn in In₂O₃ about 10% too light, C in GaAs 45% too heavy, and Nb in SrTiO₃ 65% too light. Two labs' masses for Al in ZnO themselves differ by a factor of 1.8. The rise of the absorption edge, or of the Fermi level over the valence edge, missed our check: for 10 donors in oxides and GaN, HSE06's was always above the measured one, by a median of 0.24 eV, or 82%, and the meta-GGAs' by 0.23 to 0.29 eV. It had the right order in 39 of the 41 pairs of one lab's samples that differ by over 0.05 eV. The gap's narrowing by carriers missed our check: for Si in β-Ga₂O₃ and Zn in GaAs, HSE06 gave only about 12% of that inferred from measurements, and the meta-GGAs about 5%. Which of a dopant's carriers are bound, and its own levels, weren't checked against measurements, and one dopant in a cell can't be a mixture of charge states. Mo on 6.25% of In₂O₃'s In sites has no free electrons here in HSE06, though measured Mo-doped films have 2 to 5×10²⁰ cm⁻³. In our tests on F in ZnO and Al in Si, a cutoff of 620 eV with finer grids moved the meta-GGAs' change of gap, Fermi level and mass by at most 1%. For Al in 54 atoms of Si, a finer k-mesh moved HSE06's by 3%, 1% and under 1%. The array's shape matters. For 147 dopants in two shapes of cell, scaled to one concentration, r²SCAN's change of gap differed by a median of 0.012 eV (28% of it), and for one in ten by over 0.04 eV, or more than its own size. Between two shapes of cell, for 120 donors and acceptors in r²SCAN, the dopant's effect on the Fermi level differed by a median of 0.006 eV (2% of its depth), and for one in ten by over 0.04 eV (9%). Its effect on the mass differed by under 4% of the mass for nine in ten. ", "HSE06, a screened hybrid": {"k_mesh": "3×3×3, through Γ", "spin": "It was started with a moment, and the array's moments are all parallel. An edge's level is the two spins' mean.", "outcome": "Each dopant gives 1 free electron to the host's conduction band, or 2.6×10²¹ cm⁻³.", "moment_bohr_magnetons": {"in_the_dopant's_sphere": 0.93, "in_its_neighbours'": -0.01}, "undoped_gap_eV": 2.514, "gap_change_eV": -0.192, "conduction_edge": {"shift_eV": -0.189, "weight_kept_percent": 76, "on_the_dopant_percent": 11.0, "split_in_the_majority_spin_between": [{"shift_eV": -0.5, "weight_percent": 12}, {"shift_eV": -0.26, "weight_percent": 76}], "minority_spin_over_majority_eV": 0.141}, "valence_edge": {"shift_eV": 0.003, "weight_kept_percent": 77, "on_the_dopant_percent": 0.1, "minority_spin_over_majority_eV": 0.012}, "free_electrons": {"with_the_dopant": {"fermi_level_above_the_conduction_edge_eV": 1.751, "fermi_level_above_the_valence_edge_eV": 4.074, "absorption_edge's_rise_eV": 1.777, "optical_mass_in_electron_masses": 0.54, "unscreened_plasma_energy_eV": 2.6}, "undoped_in_a_uniform_background": {"gap_change_eV": -0.273, "fermi_level_above_the_conduction_edge_eV": 1.854, "absorption_edge's_rise_eV": 1.816, "optical_mass_in_electron_masses": 0.53, "unscreened_plasma_energy_eV": 2.62}, "undoped_with_rigid_bands": {"fermi_level_above_the_conduction_edge_eV": 1.76, "absorption_edge's_rise_eV": 1.995, "optical_mass_in_electron_masses": 0.55, "optical_mass_by_axis": {"across c": 0.557, "along c": 0.537}, "unscreened_plasma_energy_eV": 2.57, "states_at_the_fermi_level_per_eV_cm3": 3.1e+21}}, "band_at_the_fermi_surface": {"slope_over_the_undoped_band's": 1.02, "with_only_the_seven_nearest_put_down_to_the_array": 1.01, "with_the_array's_own_slowing": 0.98, "weight_kept_percent": 86, "on_the_dopant_percent": 5.9, "mostly_in_its_shell": "f", "on_the_replaced_atom_when_undoped_percent": 2.7}, "scattering_potential_for_electrons_eV_ang3": 70.0, "impurity_bands_in_the_gap": [{"spin": "majority", "mean_eV": 2.04, "range_eV": [2.01, 2.05], "filled_percent": 100, "on_the_dopant_percent": 98, "on_its_neighbours_percent": 0, "can_hold_electrons": 1}], "dopant's_own_levels": [{"shell": "f", "lies": "in the gap", "spin": "majority", "mean_eV": 2.04, "range_eV": [2.01, 2.05], "filled_percent": 100, "on_the_dopant_percent": 98}], "energies_looked_at_eV": [-1.1, 5.8], "notes": ["The dopant's effect on the Fermi level's depth is uncertain. Against the uniform background it's -0.10 eV by the sampled k-points, but -0.16 eV by the two cells' own k-meshes, of a depth of 1.75 eV."]}, "r²SCAN, a meta-GGA": {"k_mesh": "6×6×6, shifted off Γ", "spin": "It was started with a moment, and the array's moments are all parallel. An edge's level is the two spins' mean.", "outcome": "Each dopant gives 1 free electron to the host's conduction band, or 2.6×10²¹ cm⁻³.", "moment_bohr_magnetons": {"cell": 0.98, "in_the_dopant's_sphere": 0.85, "in_its_neighbours'": -0.03}, "undoped_gap_eV": 1.232, "gap_change_eV": 0.009, "conduction_edge": {"shift_eV": 0.041, "weight_kept_percent": 85, "on_the_dopant_percent": 4.3, "minority_spin_over_majority_eV": 0.029}, "valence_edge": {"shift_eV": 0.032, "weight_kept_percent": 75, "on_the_dopant_percent": 0.1, "split_in_the_majority_spin_between": [{"shift_eV": -0.576, "weight_percent": 9}, {"shift_eV": 0.032, "weight_percent": 74}], "minority_spin_over_majority_eV": 0.0}, "free_electrons": {"with_the_dopant": {"fermi_level_above_the_conduction_edge_eV": 1.655, "fermi_level_above_the_valence_edge_eV": 2.897, "absorption_edge's_rise_eV": 1.884, "optical_mass_in_electron_masses": 0.673, "unscreened_plasma_energy_eV": 2.33}, "undoped_in_a_uniform_background": {"gap_change_eV": -0.057, "fermi_level_above_the_conduction_edge_eV": 1.785, "absorption_edge's_rise_eV": 1.954, "optical_mass_in_electron_masses": 0.583, "unscreened_plasma_energy_eV": 2.5}, "undoped_with_rigid_bands": {"fermi_level_above_the_conduction_edge_eV": 1.769, "absorption_edge's_rise_eV": 1.994, "optical_mass_in_electron_masses": 0.584, "optical_mass_by_axis": {"across c": 0.592, "along c": 0.57}, "unscreened_plasma_energy_eV": 2.5, "states_at_the_fermi_level_per_eV_cm3": 3.3e+21}, "rigid_bands'_change_with_spin_orbit_coupling": {"fermi_level's_depth_eV": 0.0, "optical_mass_percent": 0}}, "band_at_the_fermi_surface": {"slope_over_the_undoped_band's": 0.87, "with_only_the_seven_nearest_put_down_to_the_array": 0.86, "with_the_array's_own_slowing": 0.84, "weight_kept_percent": 68, "on_the_dopant_percent": 23.0, "mostly_in_its_shell": "f", "on_the_replaced_atom_when_undoped_percent": 2.6}, "scattering_potential_for_electrons_eV_ang3": 55.0, "dopant's_own_levels": [{"shell": "f", "lies": "in the conduction band", "spin": "majority", "mean_eV": 3.08, "range_eV": [2.56, 3.72], "filled_percent": 52, "on_the_dopant_percent": 81}, {"shell": "f", "lies": "in the conduction band", "spin": "majority", "mean_eV": 4.24, "range_eV": [3.63, 5.49], "filled_percent": 0, "on_the_dopant_percent": 83}], "energies_looked_at_eV": [-1.2, 4.7], "notes": ["The dopant's effect on the Fermi level's depth is uncertain, as another method's note shows.", "The mass with the dopant is rough, and may change much with the cell, since the band keeps only 52% of its weight at the sampled k-points."]}, "TASK, a meta-GGA made for band gaps": {"k_mesh": "6×6×6, shifted off Γ", "spin": "It was started with a moment, and the array's moments are all parallel. An edge's level is the two spins' mean.", "outcome": "Each dopant gives 1 free electron to the host's conduction band, or 2.6×10²¹ cm⁻³.", "moment_bohr_magnetons": {"cell": 1.06, "in_the_dopant's_sphere": 0.92, "in_its_neighbours'": -0.05}, "undoped_gap_eV": 2.068, "gap_change_eV": -0.083, "conduction_edge": {"shift_eV": -0.047, "weight_kept_percent": 85, "on_the_dopant_percent": 5.1, "minority_spin_over_majority_eV": 0.079}, "valence_edge": {"shift_eV": 0.036, "weight_kept_percent": 76, "on_the_dopant_percent": 0.1, "split_in_the_majority_spin_between": [{"shift_eV": -0.578, "weight_percent": 8}, {"shift_eV": 0.036, "weight_percent": 75}], "minority_spin_over_majority_eV": 0.0}, "free_electrons": {"with_the_dopant": {"fermi_level_above_the_conduction_edge_eV": 1.61, "fermi_level_above_the_valence_edge_eV": 3.594, "absorption_edge's_rise_eV": 1.747, "optical_mass_in_electron_masses": 0.668, "unscreened_plasma_energy_eV": 2.34}, "undoped_in_a_uniform_background": {"gap_change_eV": -0.145, "fermi_level_above_the_conduction_edge_eV": 1.741, "absorption_edge's_rise_eV": 1.827, "optical_mass_in_electron_masses": 0.556, "unscreened_plasma_energy_eV": 2.56}, "undoped_with_rigid_bands": {"fermi_level_above_the_conduction_edge_eV": 1.711, "absorption_edge's_rise_eV": 1.943, "optical_mass_in_electron_masses": 0.559, "optical_mass_by_axis": {"across c": 0.567, "along c": 0.545}, "unscreened_plasma_energy_eV": 2.55, "states_at_the_fermi_level_per_eV_cm3": 3.2e+21}}, "band_at_the_fermi_surface": {"slope_over_the_undoped_band's": 0.84, "with_only_the_seven_nearest_put_down_to_the_array": 0.83, "with_the_array's_own_slowing": 0.81, "weight_kept_percent": 67, "on_the_dopant_percent": 27.0, "mostly_in_its_shell": "f", "on_the_replaced_atom_when_undoped_percent": 2.7}, "scattering_potential_for_electrons_eV_ang3": 65.0, "dopant's_own_levels": [{"shell": "f", "lies": "in the conduction band", "spin": "majority", "mean_eV": 3.69, "range_eV": [3.09, 4.2], "filled_percent": 49, "on_the_dopant_percent": 84}, {"shell": "f", "lies": "in the conduction band", "spin": "majority", "mean_eV": 4.55, "range_eV": [4.16, 5.61], "filled_percent": 0, "on_the_dopant_percent": 91}, {"shell": "f", "lies": "in the conduction band", "spin": "minority", "mean_eV": 5.31, "range_eV": [4.38, 7.46], "filled_percent": 0, "on_the_dopant_percent": 81}], "energies_looked_at_eV": [-1.2, 5.5], "notes": ["The dopant's effect on the Fermi level's depth is uncertain, as another method's note shows.", "The mass with the dopant is rough, and may change much with the cell, since the band keeps only 50% of its weight at the sampled k-points."]}, "LAK, a meta-GGA made for gaps and bonding": {"k_mesh": "6×6×6, shifted off Γ", "spin": "It was started with a moment, and the array's moments are all parallel. An edge's level is the two spins' mean.", "outcome": "Each dopant gives 1 free electron to the host's conduction band, or 2.6×10²¹ cm⁻³.", "moment_bohr_magnetons": {"cell": 1.04, "in_the_dopant's_sphere": 0.99, "in_its_neighbours'": -0.03}, "undoped_gap_eV": 1.464, "gap_change_eV": 0.039, "conduction_edge": {"shift_eV": 0.072, "weight_kept_percent": 85, "on_the_dopant_percent": 4.4, "minority_spin_over_majority_eV": 0.038}, "valence_edge": {"shift_eV": 0.033, "weight_kept_percent": 75, "on_the_dopant_percent": 0.1, "split_in_the_majority_spin_between": [{"shift_eV": -0.579, "weight_percent": 9}, {"shift_eV": 0.033, "weight_percent": 74}], "minority_spin_over_majority_eV": 0.0}, "free_electrons": {"with_the_dopant": {"fermi_level_above_the_conduction_edge_eV": 1.619, "fermi_level_above_the_valence_edge_eV": 3.122, "absorption_edge's_rise_eV": 1.874, "optical_mass_in_electron_masses": 0.633, "unscreened_plasma_energy_eV": 2.4}, "undoped_in_a_uniform_background": {"gap_change_eV": -0.026, "fermi_level_above_the_conduction_edge_eV": 1.746, "absorption_edge's_rise_eV": 1.945, "optical_mass_in_electron_masses": 0.578, "unscreened_plasma_energy_eV": 2.51}, "undoped_with_rigid_bands": {"fermi_level_above_the_conduction_edge_eV": 1.737, "absorption_edge's_rise_eV": 1.962, "optical_mass_in_electron_masses": 0.579, "optical_mass_by_axis": {"across c": 0.585, "along c": 0.567}, "unscreened_plasma_energy_eV": 2.51, "states_at_the_fermi_level_per_eV_cm3": 3.3e+21}}, "band_at_the_fermi_surface": {"slope_over_the_undoped_band's": 0.92, "with_only_the_seven_nearest_put_down_to_the_array": 0.91, "with_the_array's_own_slowing": 0.88, "weight_kept_percent": 77, "on_the_dopant_percent": 16.0, "mostly_in_its_shell": "f", "on_the_replaced_atom_when_undoped_percent": 2.7}, "scattering_potential_for_electrons_eV_ang3": 58.0, "dopant's_own_levels": [{"shell": "f", "lies": "in the conduction band", "spin": "majority", "mean_eV": 2.91, "range_eV": [2.42, 3.74], "filled_percent": 79, "on_the_dopant_percent": 81}, {"shell": "f", "lies": "in the conduction band", "spin": "majority", "mean_eV": 4.62, "range_eV": [3.19, 6.58], "filled_percent": 0, "on_the_dopant_percent": 80}], "energies_looked_at_eV": [-1.2, 5.0], "notes": ["The dopant's effect on the Fermi level's depth is uncertain, as another method's note shows.", "The mass with the dopant is rough, and may change much with the cell, since the band keeps only 70% of its weight at the sampled k-points."]}}, "run_times": ["PBEsol relaxation of a doped cell in VASP, 8 runs (72 atoms): 656 to 2,514 s each on 16 vCPUs (AMD EPYC, Intel Xeon).", "a relaxation of a doped cell in VASP, with no result as it stopped with an error: 1,957 s on 16 vCPUs (AMD EPYC).", "r²SCAN relaxation of a doped cell in VASP, 13 runs (32 to 72 atoms): 675 to 9,201 s each on 32 vCPUs (AMD EPYC, Intel Xeon).", "PBEsol relaxation of a doped cell in VASP, 6 runs (32 atoms): 255 to 1,463 s each on 8 vCPUs (AMD EPYC, Intel Xeon).", "r²SCAN relaxation of a doped cell in VASP, 8 runs (32 atoms): 973 to 10,916 s each on 16 vCPUs (AMD EPYC, Intel Xeon).", "a cell's stress in VASP, with no result, 2 runs: 28,310 to 29,336 s each on 32 vCPUs (AMD EPYC, Intel Xeon).", "r²SCAN stress of the undoped cell in VASP (32 atoms): 1,227 s on 16 vCPUs (AMD EPYC).", "r²SCAN bands of the doped cell in VASP (32 atoms): 11,536 s on 32 vCPUs (AMD EPYC).", "r²SCAN bands of the undoped cell in VASP (32 atoms): 494 s on 16 vCPUs (AMD EPYC).", "r²SCAN bands of the undoped cell with carriers in a uniform background in VASP (32 atoms): 445 s on 16 vCPUs (AMD EPYC).", "TASK bands of the doped cell in VASP (32 atoms): 15,542 s on 32 vCPUs (AMD EPYC).", "TASK bands of the undoped cell in VASP (32 atoms): 482 s on 16 vCPUs (AMD EPYC).", "TASK bands of the undoped cell with carriers in a uniform background in VASP (32 atoms): 405 s on 16 vCPUs (Intel Xeon).", "LAK bands of the doped cell in VASP (32 atoms): 1,755 s on 32 vCPUs (Intel Xeon).", "LAK bands of the undoped cell in VASP (32 atoms): 256 s on 16 vCPUs (AMD EPYC).", "LAK bands of the undoped cell with carriers in a uniform background in VASP (32 atoms): 278 s on 16 vCPUs (AMD EPYC).", "HSE06 bands of the doped cell in VASP (32 atoms): 13,052 s on 32 vCPUs (AMD EPYC).", "HSE06 bands of the undoped cell in VASP (32 atoms): 2,194 s on 32 vCPUs (Intel Xeon).", "HSE06 bands of the undoped cell with carriers in a uniform background in VASP (32 atoms): 1,983 s on 32 vCPUs (AMD EPYC)."]}